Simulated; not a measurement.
{"formula": "Ca2RuCu3Ga4", "space_group": "P-4m2", "property": "relaxed structure and formation energy", "method": {"name": "r²SCAN", "program": "dft", "known_error": "On alloys and other crystals with few anions or none in our tests, it missed measured formation enthalpies by 0.05 eV per atom and volumes by 1.5% on average. Its competing phases and elements may have used any of our builds. Put on one zero, their energies agreed within 0.13 meV per atom in nine of ten, but about one magnetic run in fifty ended in another state."}, "notes": ["A learned potential took the relaxation's first steps, and DFT finished it. No distortion of lower symmetry was looked for, except any that an order of spins or orbitals brings, so the crystal may be unstable against one.", "The hull is built from a list of measured and predicted phases of these elements, in the same method. Most of those were relaxed by a learned potential and then loosely by DFT, which in a few left the potential's cell as it was.", "In our tests the cohesive energies of 22 transition metals missed by 0.4 eV per atom on average, and a compound carries its elements' errors in proportion.", "The states at the Fermi level are averaged over about 0.1 eV.", "A label such as Cu1 counts that element's sites, in the structure's order.", "The formation energy is relative to fcc Ca, hcp Ru, fcc Cu and α-Ga.", "Our list of phases has no other structure of this formula, so none was compared."], "structure": {"cell": {"a": 4.047, "c": 10.604}, "sites": [["Ca", "2g", 0, 0.5, 0.2529], ["Ru", "1a", 0, 0, 0], ["Cu", "1b", 0.5, 0.5, 0], ["Cu", "2g", 0, 0.5, 0.6359], ["Ga", "1c", 0.5, 0.5, 0.5], ["Ga", "1d", 0, 0, 0.5], ["Ga", "2g", 0, 0.5, 0.8684]], "relaxed_in": "r²SCAN", "before_relaxation": {"source": "a calculated one from the Alexandria database", "space_group": "P-4m2", "cell": {"a": 4.119, "c": 10.589}, "sites": [["Ca", "2g", 0, 0.5, 0.2512], ["Ru", "1a", 0, 0, 0], ["Cu", "1b", 0.5, 0.5, 0], ["Cu", "2g", 0, 0.5, 0.6352], ["Ga", "1c", 0.5, 0.5, 0.5], ["Ga", "1d", 0, 0, 0.5], ["Ga", "2g", 0, 0.5, 0.8692]]}}, "values": {"formation_energy_eV_per_atom": -0.361, "energy_above_hull_meV_per_atom": 23, "cohesive_energy_eV_per_atom": 3.71, "band_gap_eV": 0.0, "states_at_fermi_level_per_eV_per_atom": 0.37, "unenhanced_sommerfeld_coefficient_mJ_per_K2_per_mol_of_atoms": 0.87, "density_g_per_cm3": 6.22, "volume_Å3_per_atom": 17.37, "magnetic_order": "none", "dimensions_of_bonding": 3, "is_polar": false, "nearest_neighbours_Å": {"Cu–Ga": 2.46, "Ru–Ga": 2.46, "Ca–Cu": 3.1}, "neighbours": {"Ca": "6 Cu (4 at 3.10 and 2 at 3.36 Å), 8 Ga (4 at 3.14 and 4 at 3.31 Å) and 2 Ru at 3.36 Å", "Ru": "4 Ga at 2.46 Å, 4 Cu at 2.86 Å and 4 Ca at 3.36 Å [distorted cuboctahedron]", "Cu1": "4 Ga at 2.46 Å, 4 Ru at 2.86 Å and 4 Ca at 3.36 Å [distorted cuboctahedron]", "Cu2": "5 Ga (1 at 2.46 and 4 at 2.48 Å) and 4 Ca at 3.10 Å", "Ga1 and Ga2": "4 Cu at 2.48 Å, 4 Ga at 2.86 Å and 4 Ca at 3.31 Å [distorted cuboctahedron]", "Ga3": "2 Ru at 2.46 Å, 3 Cu at 2.46 Å and 4 Ca at 3.14 Å"}, "lowest_mixture_of_other_formulas": [{"formula": "Ca2Ru5Ga9", "space_group": "I4/mmm", "share_of_atoms": 0.32, "formation_energy_eV_per_atom": -0.472, "structure_is_by_analogy": true}, {"formula": "CaGa2", "space_group": "P6_3/mmc", "share_of_atoms": 0.28, "formation_energy_eV_per_atom": -0.601, "structure_is_from": "the Materials Project"}, {"formula": "CaCu5", "space_group": "P6/mmm", "share_of_atoms": 0.2, "formation_energy_eV_per_atom": -0.115, "structure_is_from": "the Materials Project"}, {"formula": "CaCu4Ga", "space_group": "Cmmm", "share_of_atoms": 0.2, "formation_energy_eV_per_atom": -0.212, "structure_is_by_analogy": true}], "energy_above_that_mixture_meV_per_atom": 23}, "notes_on_the_results": {"notes": ["No lower state came from starting with parallel or opposed spins."]}, "run_times": {"relaxation_and_ground_state": ["The learned potential PET-MAD, first guess at the structure, which DFT may not use (10 atoms): 16 s on 4 vCPUs (AMD EPYC).", "r²SCAN single point, 9 runs: from 12 s (10 atoms, 196 k-points, light settings) to 54 s (20 atoms, 98 k-points, spin-polarised, light settings) on 4 vCPUs (AMD EPYC), summing to 3.3 min.", "r²SCAN single point, 2 runs (20 atoms, spin-polarised, light settings): 15 s (100 k-points) and 28 s (128 k-points) on 16 vCPUs (AMD EPYC).", "r²SCAN relaxation, 2 runs (10 atoms): 12 s (256 k-points, 6 steps) and 18 s (486 k-points, 5 steps) on 16 vCPUs (AMD EPYC).", "r²SCAN single point with band energies (10 atoms, 256 k-points, bands at 126 k-points): 17 s on 16 vCPUs (AMD EPYC).", "Together these used 38 vCPU-minutes."]}}